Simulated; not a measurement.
{"formula": "MgZrN2", "space_group": "R-3m", "property": "orbital make-up of the electronic states", "method": {"name": "r²SCAN, with Löwdin's projections of the states", "program": "our DFT code", "known_error": "In our tests on 61 crystals, our DFT code and VASP agreed within 0.05 eV on a centre and 1 point on a share nine times in ten, but another choice of orbitals often changes a share by 10 to 60% of itself, and typically moves a centre by 0.1 eV, or by 0.3 for an early metal's d and 0.7 for a metal's p."}, "notes": ["Our DFT code projects the states on free atoms' orbitals, made orthogonal by Löwdin's method, and our own script averages over energy, so counts and shares are approximate.", "A shell's centre is the mean energy of the middle 80% of its filled states, over all its element's atoms, and its marks are the means around their 10% and 90% points. Its count includes its share of the bonds, so a formally empty shell has one too.", "What a shell has below the lowest energy that is counted, as in the 2s bands of N, O and F, is left out, so its count can be short.", "Energies are from the valence-band top, and states are counted down to −12 eV. A shell may have gaps between its marks, so its centre is a mean and needn't be a level. Weight in a distant band can pull a mark far out, and the centre too.", "The shares of the highest filled and the lowest empty state are means over any states that are degenerate with them. Those within 0.3 eV can differ, since a flatter band nearby can outweigh that state.", "The rest of the states lies in shells that aren't named, such as most elements' outer s, or in no orbital, as between the atoms. Most metals' empty p shells aren't projected on, so their neighbours' counts and shares take in part of that weight.", "The remaining notes are on the crystal's structure and ground state.", "The gap in r²SCAN is typically 20 to 30% too narrow, by our tests."], "caution": "The crystal's structure or ground state is in some doubt; see the notes after the results.", "structure": {"cell": {"a": 3.214, "c": 15.383}, "sites": [["Mg", "3a", 0, 0, 0], ["Zr", "3b", 0, 0, 0.5], ["N", "6c", 0, 0, 0.2461]], "relaxed_in": "r²SCAN", "starting_structure": "a calculated one from the Alexandria database"}, "values": {"filled_shells": {"Zr 4d": {"electrons_per_atom": 2.1, "centre_eV": -3.08, "lower_mark_eV": -4.6, "upper_mark_eV": -1.4}, "N 2p": {"electrons_per_atom": 4.5, "centre_eV": -2.31, "lower_mark_eV": -4.3, "upper_mark_eV": -0.7}}, "shares_within_0.3_eV_of_the_valence_band_top_percent": {"N 2p": 94, "Zr 4d": 2, "the rest": 3}, "shares_within_0.3_eV_of_the_conduction_band_bottom_percent": {"Zr 4d": 73, "N 2p": 17, "the rest": 9}, "shares_of_the_highest_filled_state_percent": {"N 2p": 97, "the rest": 3}, "shares_of_the_lowest_empty_state_percent": {"Zr 4d": 76, "N 2p": 15, "the rest": 9}}, "ground_state": {"method": "r²SCAN", "program": "our DFT code", "energy_above_hull_meV_per_atom": 11, "magnetic_order": "none"}, "notes_on_the_results": {"notes": ["The remaining notes are on the crystal's structure and ground state.", "The crystal lies 11 meV per atom above another structure of this formula, one from the Materials Project in space group I4_1/amd."]}, "run_times": {"this_property": ["Our DFT code, r²SCAN single point with density of states (4 atoms, 9×9×9 k-mesh, 20×20×20 k-mesh for the density of states): 14 s on 4 vCPUs (AMD EPYC)."]}}